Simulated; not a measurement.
{"formula": "Sc2Pt4GaAl", "space_group": "P4/mmm", "property": "orbital make-up of the electronic states", "method": {"name": "r²SCAN, with Löwdin's projections of the states", "program": "our DFT code", "known_error": "In our tests on 61 crystals, our DFT code and VASP agreed within 0.05 eV on a centre and 1 point on a share nine times in ten, but another choice of orbitals often changes a share by 10 to 60% of itself, and typically moves a centre by 0.1 eV, or by 0.3 for an early metal's d and 0.7 for a metal's p."}, "notes": ["Our DFT code projects the states on free atoms' orbitals, made orthogonal by Löwdin's method, and our own script averages over energy, so counts and shares are approximate.", "A shell's centre is the mean energy of the middle 80% of its filled states, over all its element's atoms, and its marks are the means around their 10% and 90% points. Its count includes its share of the bonds, so a formally empty shell has one too.", "Energies are from the Fermi level, and states are counted down to −12 eV, or −17 for Sc 3d, Ga 4s, Ga 4p and Al 3p. A shell may have gaps between its marks, so its centre is a mean and needn't be a level. Weight in a distant band can pull a mark far out, and the centre too.", "Densities of states are of both spins, and are converged to about 5%, except beside narrow peaks and in dips. Those at the Fermi level are averaged over about 0.1 eV, so beside a steep edge they take in its tail.", "The rest of the states lies in shells that aren't named, such as most elements' outer s, or in no orbital, as between the atoms. Most metals' empty p shells aren't projected on, so their neighbours' counts and shares take in part of that weight.", "The d shell of Sc is wide enough to take in part of the neighbours' states, so its weight in the filled states and at the Fermi level can be too high.", "These states are calculated without spin–orbit coupling, which would split Pt 5d."], "caution": "The crystal's structure or ground state is in some doubt; see the notes after the results.", "structure": {"cell": {"a": 4.475, "c": 6.411}, "sites": [["Sc", "1a", 0, 0, 0], ["Sc", "1d", 0.5, 0.5, 0.5], ["Pt", "4i", 0, 0.5, 0.2458], ["Ga", "1b", 0, 0, 0.5], ["Al", "1c", 0.5, 0.5, 0]], "relaxed_in": "r²SCAN", "starting_structure": "a calculated one from the Open Quantum Materials Database"}, "values": {"filled_shells": {"Sc 3d": {"electrons_per_atom": 1.8, "centre_eV": -3.36, "lower_mark_eV": -6.3, "upper_mark_eV": -0.5}, "Pt 5d": {"electrons_per_atom": 9.0, "centre_eV": -3.81, "lower_mark_eV": -5.5, "upper_mark_eV": -2.0}, "Ga 4s": {"electrons_per_atom": 1.2, "centre_eV": -7.3, "lower_mark_eV": -9.3, "upper_mark_eV": -1.6}, "Ga 4p": {"electrons_per_atom": 2.4, "centre_eV": -4.07, "lower_mark_eV": -6.7, "upper_mark_eV": -0.7}, "Al 3p": {"electrons_per_atom": 2.4, "centre_eV": -4.18, "lower_mark_eV": -6.7, "upper_mark_eV": -0.7}}, "states_at_the_fermi_level_per_eV_per_atom": 0.41, "mean_states_per_eV_per_atom_in_ranges_from_the_fermi_level": {"−1.5 to 0 eV": 0.4, "−0.3 to 0 eV": 0.44, "0 to 0.3 eV": 0.41, "0 to 1.5 eV": 0.44}, "shares_at_the_fermi_level_percent": {"Pt 5d": 37, "Sc 3d": 25, "Ga 4p": 10, "Al 3p": 10, "Ga 4s": 3, "the rest": 16}, "states_at_the_fermi_level_per_eV_per_atom_of_its_element": {"Sc 3d": 0.42, "Pt 5d": 0.3, "Ga 4s": 0.093, "Ga 4p": 0.33, "Al 3p": 0.32}}, "ground_state": {"method": "r²SCAN", "program": "our DFT code", "energy_above_hull_meV_per_atom": 92, "magnetic_order": "none"}, "notes_on_the_results": {"notes": ["Within 1.5 eV of the Fermi level the density of states, per eV and atom and averaged over about 0.1 eV, is highest (0.78) at −0.65 eV. It stays above half of that from −0.83 to +1.23 eV. Within 1.5 eV of the Fermi level it is lowest (0.12) at −1.15 eV.", "The remaining notes are on the crystal's structure and ground state.", "Started from a learned potential's guess instead, DFT relaxes the crystal into another form, with space group P4/mmm and 15.80 Å³ per atom, which is 8 meV per atom lower, and which the energy above the hull doesn't count."]}, "run_times": {"this_property": ["Our DFT code, r²SCAN single point with density of states (8 atoms, 384 k-points, 2,250-point k-mesh for the density of states): 14 s on 16 vCPUs (Intel Xeon)."]}}